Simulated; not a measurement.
{"formula": "Na3Tm2BiSe6", "space_group": "C2/m", "property": "refractive index and optical absorption", "method": {"name": "r²SCAN+rVV10 by independent particles, moved to HSE06's gap, without excitons, local fields, phonons or spin–orbit coupling", "program": "Our DFT code (and our DFT code for the ground state's spin–orbit coupling)", "known_error": "We have no test with 4f electrons held in the core, and in our tests on 54 other crystals with direct gaps over 1.2 eV, it missed the refractive index measured below the gap by 3% on average."}, "notes": ["If p, d or f levels of Bi form a band edge, spin–orbit coupling mixes them, which can brighten a weak or forbidden transition, though not one that parity forbids. The 4f electrons of Tm are held in the core, so every transition from or to them is missing, and the real crystal can absorb light below these onsets.", "The onsets share the error of HSE06's gap. In our tests on 56 compounds of Tl, Pb or Bi, HSE06 without spin–orbit coupling missed the measured gap by 0.5 eV on average, and was usually too wide.", "Coordinates of k are in the reciprocal axes of the conventional cell.", "The remaining notes are on the crystal's structure and ground state.", "Tm is calculated as trivalent, with its 4f electrons held in the core, so their moment and levels are left out. Its PAW file is pslibrary's, regenerated with an added f projector that was set by agreement with VASP.", "Tm's empty 4f level may really lie below the conduction band, and narrow the gap.", "Without spin–orbit coupling, the gap in r²SCAN+rVV10 of a compound of Pb, Bi or Po can be far wider than the real one, as it is in PbTe and Bi₂Te₃.", "With spin–orbit coupling a gap in r²SCAN+rVV10 is usually too narrow, so it needn't be nearer the real one than the gap without."], "structure": {"cell": {"a": 7.105, "b": 12.305, "c": 7.274, "beta": 109.03}, "sites": [["Na", "2a", 0, 0, 0], ["Na", "4g", 0, 0.3381, 0], ["Tm", "4h", 0, 0.1673, 0.5], ["Bi", "2d", 0, 0.5, 0.5], ["Se", "4i", 0.2338, 0, 0.7324], ["Se", "8j", 0.2498, 0.3283, 0.7333]], "relaxed_in": "r²SCAN+rVV10", "starting_structure": "a calculated one from the Alexandria database"}, "values": {"refractive_index_at_long_wavelengths": 2.58, "electronic_permittivity": 6.66, "refractive_index_at_589_nm": 2.79, "refractive_index_at_589_nm_by_polarisation": {"perpendicular to the ab plane": 2.64, "along b": 2.87, "along a": 2.87}, "birefringence_at_long_wavelengths": 0.166, "birefringence_at_589_nm": 0.222, "abbe_number": 9.6, "onset_of_direct_absorption_at_1_per_μm_eV": 3.53, "onset_above_band_gap_eV": 0.27, "onset_of_direct_absorption_at_10_per_μm_eV": 3.59, "direct_absorption_at_589_nm_per_μm": 0, "efficiency_of_an_ideal_solar_cell_0.5_μm_thick_by_direct_absorption_percent": 1.1}, "ground_state": {"method": "r²SCAN+rVV10", "program": "Our DFT code, and our DFT code for spin–orbit coupling", "energy_above_hull_meV_per_atom": 4, "magnetic_order_without_4f_moments": "none"}, "notes_on_the_results": {"notes": ["Every transition is moved up by 0.33 eV, which makes the least direct gap 3.53 eV, as in HSE06. The band gap in HSE06 is 3.26 eV, and without phonons nothing is absorbed between the two.", "The transition across r²SCAN+rVV10's least direct gap, at a point near k = (0.21, 0, 0.18), is weak: its Kane energy 2|p|²/m is 0.92 eV, as a mean over polarisations. The first transition at that point whose mean Kane energy is 1 eV or more lies 0.24 eV higher. But absorption is strong just above that gap, so the transition across the least direct gap doesn't describe the edge.", "Up to 11 eV, the mean ε₂, smoothed by 0.1 eV, has peaks of 18 at 4.5 eV and 6.7 at 6.8 eV.", "The mean indices, the absorption, its onsets and the efficiency are from n and k averaged over the three principal polarisations, whose permittivities are the eigenvalues of the complex tensor. The electronic permittivity is the mean of those eigenvalues in the static limit, and so needn't be the mean index squared.", "Spin–orbit coupling, which is left out, narrows the least direct gap by an estimated 0.85 eV, and may move the onsets by as much. The Abbe number would be lower, with the edge so near to blue light. A solar cell's efficiency could be far from this one. That estimate is from r²SCAN's gaps with and without the coupling, in our DFT code.", "The remaining notes are on the crystal's structure and ground state.", "The earlier builds can't add it with PAW files that hold 4f electrons in the core. The two runs' gaps are 2.28 eV with the coupling and 2.85 eV without it, and the gap that is given adds that change to the ground state's own."]}, "run_times": {"this_property": ["Our DFT code, HSE06 single point with band energies (12 atoms, 36 k-points, bands at 6 k-points): 89 s on 16 vCPUs (AMD EPYC).", "Our DFT code, r²SCAN+rVV10 single point with independent-particle optics (12 atoms, 63 k-points, 145 bands, k·p interpolation between the k-points): 2.4 min on 4 vCPUs (Intel Xeon).", "Our DFT code, r²SCAN+rVV10 single point with independent-particle optics (12 atoms, 63 k-points, 1 k-point for the optics, 35 empty bands): 64 s on 4 vCPUs (Intel Xeon).", "Together these used 38 vCPU-minutes."]}}